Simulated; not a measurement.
{"formula": "C14H8ClCuN5O4", "space_group": "Cc", "property": "refractive index and optical absorption", "method": {"name": "r²SCAN+rVV10 by independent particles, moved to HSE06's gap, without excitons, local fields, phonons or spin–orbit coupling", "program": "dft", "known_error": "We have no test on magnets, and in our tests on 54 other crystals with direct gaps over 1.2 eV, it missed the refractive index measured below the gap by 3% on average."}, "notes": ["In a magnet one shift for all transitions is crude, and those within an ion's own shell, which colour many such crystals, are missing. Local fields would lower the index and the absorption most for light polarised perpendicular to its chains.", "The onsets share the error of HSE06's gap. In our tests on nine magnetic oxides of copper, HSE06's gap was always wider than the measured one, by 1.4 eV on average.", "Coordinates of k are in the reciprocal axes of the conventional cell.", "The remaining notes are on the crystal's structure and ground state.", "Without a U, the gap in r²SCAN+rVV10 of a compound with moments on an open d shell can be several times too narrow.", "r²SCAN+rVV10 can choose the wrong magnetic order, or give one to a crystal that really has none."], "caution": "The crystal's structure or ground state is in some doubt; see the notes after the results.", "values": {"refractive_index_at_long_wavelengths": 1.82, "electronic_permittivity": 3.31, "refractive_index_at_589_nm": 1.87, "refractive_index_at_589_nm_by_polarisation": {"at 58° from a": 1.57, "along b": 1.94, "at 27° from c": 2.06}, "birefringence_at_long_wavelengths": 0.428, "birefringence_at_589_nm": 0.484, "abbe_number": 22, "onset_of_direct_absorption_at_1_per_μm_eV": 3.52, "onset_above_band_gap_eV": 0.04, "onset_of_direct_absorption_at_10_per_μm_eV": 4.63, "direct_absorption_at_589_nm_per_μm": 0, "efficiency_of_an_ideal_solar_cell_0.5_μm_thick_by_direct_absorption_percent": 0.9}, "structure": {"cell": {"a": 13.656, "b": 9.628, "c": 12.647, "beta": 121.57}, "sites": [["Cu", "4a", -0.0008, 0.2613, 0.0034], ["C", "4a", 0.0249, 0.2635, 0.4161], ["C", "4a", 0.0657, 0.4982, 0.8966], ["C", "4a", 0.0765, 0.3599, 0.3802], ["C", "4a", 0.0742, 0.0337, 0.2046], ["C", "4a", 0.0871, 0.1141, 0.8539], ["C", "4a", 0.2915, -0.0215, 0.6396], ["C", "4a", 0.2871, 0.1212, 0.6447], ["C", "4a", 0.3486, 0.0831, 0.0856], ["C", "4a", 0.3544, 0.2291, 0.07], ["C", "4a", 0.3435, 0.203, 0.6008], ["C", "4a", 0.4008, 0.0069, 0.5421], ["C", "4a", 0.4091, 0.2808, 0.0143], ["C", "4a", 0.4581, 0.0469, 0.9844], ["C", "4a", 0.4636, 0.1911, 0.9708], ["O", "4a", 0.1842, 0.4296, 0.7379], ["O", "4a", 0.1987, 0.3403, 0.1799], ["O", "4a", 0.3441, 0.5056, 0.2237], ["O", "4a", 0.3235, 0.4148, 0.3856], ["N", "4a", 0.0069, 0.4533, 0.9464], ["N", "4a", 0.0367, 0.1093, 0.1203], ["N", "4a", 0.0626, 0.1783, 0.9146], ["N", "4a", 0.1285, 0.0491, 0.7974], ["N", "4a", 0.4, 0.1465, 0.5526], ["H", "4a", 0.0304, 0.153, 0.4031], ["H", "4a", 0.1051, 0.4205, 0.8687], ["H", "4a", 0.1251, 0.3286, 0.3387], ["H", "4a", 0.243, 0.173, 0.6843], ["H", "4a", 0.251, 0.088, 0.175], ["H", "4a", 0.3129, 0.298, 0.1023], ["H", "4a", 0.3442, 0.3151, 0.6068], ["H", "4a", 0.4109, 0.3917, 0.0009], ["Cl", "4a", 0.2627, 0.459, 0.2566]], "relaxed_in": "r²SCAN+rVV10", "starting_structure": "a measured one from the Crystallography Open Database"}, "ground_state": {"method": "r²SCAN+rVV10", "program": "dft", "energy_above_hull_meV_per_atom": 501, "magnetic_order": "ferromagnetic", "kind_of_order_is_decided_in_this_method": false}, "notes_on_the_results": {"notes": ["Every transition is moved up by 1.53 eV, which makes the least direct gap 3.49 eV, as in HSE06. That is also its band gap, to within 0.02 eV.", "The transition across r²SCAN+rVV10's least direct gap, at the zone-boundary point k = (0.5, 0.5, 0), is weak: its Kane energy 2|p|²/m is 0.02 eV, as a mean over polarisations. That is summed over the 2 transitions within about 0.03 eV of the lowest. The first transition at that point whose mean Kane energy is 1 eV or more lies 1.23 eV higher.", "Some polarisation reaches 1 per μm at 3.50 eV, and at 3.77 eV all of them do, a spread of 0.27 eV. The first polarisation lies at 25° from a and the last nearly perpendicular to the ab plane, 68° apart. In between, the strongest absorption falls back to 1.7 per μm, at 3.66 eV.", "Up to 10 eV, the mean ε₂, smoothed by 0.1 eV, has peaks of 5.7 at 5.2 eV, 2.1 at 6.2 eV, 2.2 at 6.7 eV and 3.0 at 7.5 eV.", "The remaining notes are on the crystal's structure and ground state.", "Its volume ends 6% smaller than in the measured structure from which it began. The calculation leaves out thermal and zero-point expansion.", "The magnetic order is undecided, since the lowest states are too close to rank with confidence."]}, "run_times": {"this_property": ["HSE06 single point with band energies (66 atoms, 15 k-points, bands at 7 k-points, spin-polarised): 2.3 min on 32 vCPUs (AMD EPYC).", "r²SCAN+rVV10 single point with independent-particle optics (66 atoms, 63 k-points, 306 bands, k·p interpolation between the k-points, spin-polarised): 4.7 min on 16 vCPUs (AMD EPYC).", "r²SCAN+rVV10 single point with independent-particle optics (66 atoms, 63 k-points, 1 k-point for the optics, 87 empty bands, spin-polarised): 3.6 min on 16 vCPUs (AMD EPYC).", "Together these used 3.5 vCPU-hours."]}}